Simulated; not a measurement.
{"formula": "LiCaCoF6", "space_group": "C2/c", "property": "infrared spectrum", "method": {"name": "r²SCAN+U (U = 2.3 eV on Co), from the harmonic vibrations at Γ and the Born charges, with those charges from Berry phases, and with the electronic permittivity in HSE06", "program": "dft", "known_error": "In our tests of r²SCAN on 200 measured infrared and Raman lines of 41 crystals, half of the frequencies were within 1.6% and nine in ten within 7%, soft ones worst, but no intensity was compared with a measurement; none of those tests was on a magnet."}, "notes": ["In our tests HSE06's electronic permittivity was 5% below the measured one in MnO, and 7 to 25% below PBEsol+U's in four oxides.", "By symmetry, the optical modes are 11Ag + 13Bg, seen in Raman spectra alone; and 13Au + 14Bu, seen in infrared spectra alone.", "Only a few kinds of bond are examined in naming a mode's motion, so it may also stretch others.", "The lines are at their harmonic, transverse frequencies, and a negative one is imaginary. Stability away from Γ wasn't calculated. Intensities are areas, averaged over directions and for a mole of the formula as it's written. A relative one has the largest as 100, and is null where symmetry forbids the line. Brackets give the direction of the field that is absorbed. Only the main shares of the kinetic energy are given.", "The remaining notes are on the crystal's structure and ground state.", "In our tests on five chlorides and bromides, the gap in r²SCAN with a U was up to 1.5 eV too narrow. We have tested no fluoride, whose gap may be several eV too narrow.", "r²SCAN+U can choose the wrong magnetic order, or give one to a crystal that really has none.", "With a U, an order of the d orbitals can distort a crystal far more than it really does."], "caution": "Some of these results are doubtful; see the notes after them.", "structure": {"cell": {"a": 5.115, "b": 8.706, "c": 9.84, "beta": 90.2}, "sites": [["Li", "4e", 0, 0.3306, 0.25], ["Ca", "4a", 0, 0, 0], ["Co", "4e", 0, 0.6668, 0.25], ["F", "8f", 0.1446, 0.493, 0.8599], ["F", "8f", 0.1697, 0.1849, 0.8611], ["F", "8f", 0.1872, 0.1744, 0.3602]], "relaxed_in": "r²SCAN+U (U = 2.3 eV on Co)", "starting_structure": "a calculated one from the Materials Project"}, "values": {"infrared_active_lines": 27, "strongest_line_cm-1": null, "as_calculated_for_the_unstable_structure": {"strongest_line_cm-1": 497, "its_intensity_km_per_mol": 435, "total_intensity_km_per_mol": 2795, "highest_polar_longitudinal_frequency_cm-1": 615, "lines": [{"frequency_cm-1": -63, "symmetry": "Bu (⊥ b)", "relative_intensity": 2, "raman_active": false, "kinetic_energy": "F 84%", "motion": "stretches Co–F antisymmetrically"}, {"frequency_cm-1": 76, "symmetry": "Bg", "relative_intensity": null, "raman_active": true, "kinetic_energy": "F 72%, Co 19%", "motion": "shifts CoF₆ groups"}, {"frequency_cm-1": 91, "symmetry": "Ag", "relative_intensity": null, "raman_active": true, "kinetic_energy": "F 68%, Co 29%", "motion": "shifts CoF₆ groups"}, {"frequency_cm-1": 116, "symmetry": "Bg", "relative_intensity": null, "raman_active": true, "kinetic_energy": "F 66%, Co 32%", "motion": "shifts CoF₆ groups"}, {"frequency_cm-1": 117, "symmetry": "Bu (⊥ b)", "relative_intensity": 0, "raman_active": false, "kinetic_energy": "F 93%", "motion": "turns CoF₆ groups"}, {"frequency_cm-1": 117, "symmetry": "Au (∥ b)", "relative_intensity": 3, "raman_active": false, "kinetic_energy": "F 86%", "motion": "turns CoF₆ groups"}, {"frequency_cm-1": 123, "symmetry": "Bg", "relative_intensity": null, "raman_active": true, "kinetic_energy": "F 86%"}, {"frequency_cm-1": 126, "symmetry": "Bu (⊥ b)", "relative_intensity": 19, "raman_active": false, "kinetic_energy": "F 73%, Ca 27%", "motion": "turns CoF₆ groups"}, {"frequency_cm-1": 150, "symmetry": "Au (∥ b)", "relative_intensity": 24, "raman_active": false, "kinetic_energy": "F 74%, Ca 24%", "motion": "bends CoF₆ groups"}, {"frequency_cm-1": 151, "symmetry": "Ag", "relative_intensity": null, "raman_active": true, "kinetic_energy": "F 100%", "motion": "turns CoF₆ groups"}, {"frequency_cm-1": 159, "symmetry": "Bg", "relative_intensity": null, "raman_active": true, "kinetic_energy": "F 94%"}, {"frequency_cm-1": 160, "symmetry": "Bu (⊥ b)", "relative_intensity": 15, "raman_active": false, "kinetic_energy": "F 72%, Ca 24%", "motion": "bends CoF₆ groups"}, {"frequency_cm-1": 180, "symmetry": "Bu (⊥ b)", "relative_intensity": 1, "raman_active": false, "kinetic_energy": "Ca 73%, F 25%"}, {"frequency_cm-1": 183, "symmetry": "Au (∥ b)", "relative_intensity": 2, "raman_active": false, "kinetic_energy": "Ca 74%, F 23%"}, {"frequency_cm-1": 204, "symmetry": "Bg", "relative_intensity": null, "raman_active": true, "kinetic_energy": "F 65%, Co 19%, Li 17%"}, {"frequency_cm-1": 208, "symmetry": "Ag", "relative_intensity": null, "raman_active": true, "kinetic_energy": "F 81%, Co 17%", "motion": "bends CoF₆ groups"}, {"frequency_cm-1": 215, "symmetry": "Au (∥ b)", "relative_intensity": 0, "raman_active": false, "kinetic_energy": "F 67%, Ca 32%", "motion": "bends CoF₆ groups"}, {"frequency_cm-1": 220, "symmetry": "Bg", "relative_intensity": null, "raman_active": true, "kinetic_energy": "F 58%, Co 21%, Li 21%", "motion": "bends CoF₆ groups"}, {"frequency_cm-1": 221, "symmetry": "Bu (⊥ b)", "relative_intensity": 3, "raman_active": false, "kinetic_energy": "F 35%, Co 34%, Li 29%", "motion": "bends CoF₆ groups"}, {"frequency_cm-1": 233, "symmetry": "Au (∥ b)", "relative_intensity": 0, "raman_active": false, "kinetic_energy": "F 71%, Ca 28%", "motion": "bends CoF₆ groups"}, {"frequency_cm-1": 239, "symmetry": "Bu (⊥ b)", "relative_intensity": 3, "raman_active": false, "kinetic_energy": "F 53%, Ca 30%, Co 16%"}, {"frequency_cm-1": 244, "symmetry": "Au (∥ b)", "relative_intensity": 0, "raman_active": false, "kinetic_energy": "F 49%, Ca 31%, Co 19%", "motion": "bends CoF₆ groups"}, {"frequency_cm-1": 245, "symmetry": "Ag", "relative_intensity": null, "raman_active": true, "kinetic_energy": "F 100%", "motion": "bends CoF₆ groups"}, {"frequency_cm-1": 248, "symmetry": "Bg", "relative_intensity": null, "raman_active": true, "kinetic_energy": "F 87%", "motion": "turns CoF₆ groups"}, {"frequency_cm-1": 268, "symmetry": "Bg", "relative_intensity": null, "raman_active": true, "kinetic_energy": "F 95%", "motion": "bends CoF₆ groups"}, {"frequency_cm-1": 269, "symmetry": "Ag", "relative_intensity": null, "raman_active": true, "kinetic_energy": "F 90%", "motion": "bends CoF₆ groups"}, {"frequency_cm-1": 272, "symmetry": "Au (∥ b)", "relative_intensity": 37, "raman_active": false, "kinetic_energy": "F 75%, Ca 24%"}, {"frequency_cm-1": 279, "symmetry": "Bu (⊥ b)", "relative_intensity": 35, "raman_active": false, "kinetic_energy": "F 72%, Ca 26%"}, {"frequency_cm-1": 295, "symmetry": "Bu (⊥ b)", "relative_intensity": 60, "raman_active": false, "kinetic_energy": "F 55%, Ca 27%, Li 16%"}, {"frequency_cm-1": 322, "symmetry": "Ag", "relative_intensity": null, "raman_active": true, "kinetic_energy": "F 85%", "motion": "bends CoF₆ groups"}, {"frequency_cm-1": 324, "symmetry": "Bg", "relative_intensity": null, "raman_active": true, "kinetic_energy": "F 72%, Co 23%", "motion": "bends CoF₆ groups"}, {"frequency_cm-1": 328, "symmetry": "Bg", "relative_intensity": null, "raman_active": true, "kinetic_energy": "F 54%, Li 44%"}, {"frequency_cm-1": 330, "symmetry": "Bu (⊥ b)", "relative_intensity": 3, "raman_active": false, "kinetic_energy": "Li 41%, F 29%, Ca 27%"}, {"frequency_cm-1": 331, "symmetry": "Ag", "relative_intensity": null, "raman_active": true, "kinetic_energy": "F 97%", "motion": "bends CoF₆ groups"}, {"frequency_cm-1": 332, "symmetry": "Au (∥ b)", "relative_intensity": 34, "raman_active": false, "kinetic_energy": "F 64%, Co 15%", "motion": "bends CoF₆ groups"}, {"frequency_cm-1": 336, "symmetry": "Bu (⊥ b)", "relative_intensity": 41, "raman_active": false, "kinetic_energy": "F 57%, Co 25%", "motion": "bends CoF₆ groups"}, {"frequency_cm-1": 370, "symmetry": "Au (∥ b)", "relative_intensity": 2, "raman_active": false, "kinetic_energy": "F 74%, Ca 26%"}, {"frequency_cm-1": 381, "symmetry": "Ag", "relative_intensity": null, "raman_active": true, "kinetic_energy": "Li 57%, F 39%"}, {"frequency_cm-1": 387, "symmetry": "Au (∥ b)", "relative_intensity": 11, "raman_active": false, "kinetic_energy": "Li 58%, F 31%"}, {"frequency_cm-1": 395, "symmetry": "Bu (⊥ b)", "relative_intensity": 63, "raman_active": false, "kinetic_energy": "Li 76%, F 21%"}, {"frequency_cm-1": 396, "symmetry": "Bg", "relative_intensity": null, "raman_active": true, "kinetic_energy": "Li 76%, F 24%"}, {"frequency_cm-1": 408, "symmetry": "Au (∥ b)", "relative_intensity": 58, "raman_active": false, "kinetic_energy": "F 72%, Li 24%", "motion": "stretches Co–F antisymmetrically"}, {"frequency_cm-1": 410, "symmetry": "Ag", "relative_intensity": null, "raman_active": true, "kinetic_energy": "F 70%, Li 29%", "motion": "stretches Co–F antisymmetrically"}, {"frequency_cm-1": 464, "symmetry": "Bu (⊥ b)", "relative_intensity": 66, "raman_active": false, "kinetic_energy": "F 67%, Co 27%", "motion": "stretches Co–F antisymmetrically"}, {"frequency_cm-1": 473, "symmetry": "Au (∥ b)", "relative_intensity": 57, "raman_active": false, "kinetic_energy": "F 71%, Co 25%", "motion": "stretches Co–F antisymmetrically"}, {"frequency_cm-1": 477, "symmetry": "Bg", "relative_intensity": null, "raman_active": true, "kinetic_energy": "F 67%, Co 28%", "motion": "stretches Co–F antisymmetrically"}, {"frequency_cm-1": 480, "symmetry": "Ag", "relative_intensity": null, "raman_active": true, "kinetic_energy": "F 70%, Co 26%", "motion": "stretches Co–F antisymmetrically"}, {"frequency_cm-1": 497, "symmetry": "Bu (⊥ b)", "relative_intensity": 100, "raman_active": false, "kinetic_energy": "F 61%, Co 32%", "motion": "stretches Co–F antisymmetrically"}, {"frequency_cm-1": 537, "symmetry": "Ag", "relative_intensity": null, "raman_active": true, "kinetic_energy": "F 100%", "motion": "stretches Co–F symmetrically"}, {"frequency_cm-1": 551, "symmetry": "Au (∥ b)", "relative_intensity": 0, "raman_active": false, "kinetic_energy": "F 91%", "motion": "stretches Co–F symmetrically"}, {"frequency_cm-1": 595, "symmetry": "Bg", "relative_intensity": null, "raman_active": true, "kinetic_energy": "F 59%, Co 30%", "motion": "stretches Co–F antisymmetrically"}]}}, "ground_state": {"method": "r²SCAN+U", "program": "dft", "energy_above_hull_meV_per_atom": 7, "magnetic_order": "antiferromagnetic", "kind_of_order_is_decided_in_this_method": false}, "notes_on_the_results": {"notes": ["No line or strength counts as a value, since the structure is unstable.", "The Born charges, as means over directions and each element's atoms, are 1.04 for Li, 2.56 for Ca, 3.10 for Co and −1.12 for F. A line's dipole needn't follow from the mean Born charges, since their principal values run from −1.82 to −0.66 for F.", "An imaginary frequency means that in r²SCAN+U the crystal would distort along that vibration. Moving the atoms along the vibration at 63i cm⁻¹ would lower the space group to Cc.", "The remaining notes are on the crystal's structure and ground state.", "The crystal's relaxation began in space group P-31c with 18 atoms in the primitive cell, and didn't keep that symmetry.", "The magnetic order is undecided, since the lowest states are too close to rank with confidence.", "The gap depends on the order: in r²SCAN+U and on the same k-points, another state, with a net moment of 4.0 μB per formula unit, has a gap that is 0.06 eV narrower."]}, "run_times": {"this_property": ["r²SCAN+U finite-difference Γ-point phonons with their ground state (18 atoms, 75 k-points, spin-polarised): 17 min on 16 vCPUs (AMD EPYC).", "r²SCAN+U single point with Berry-phase polarisation, 28 runs (18 atoms, 108 k-points, spin-polarised): 13 to 35 s each on 16 vCPUs (AMD EPYC), summing to 13 min.", "HSE06 single point (18 atoms, 24 k-points, spin-polarised): 2.8 min on 16 vCPUs (AMD EPYC).", "HSE06 DFPT permittivity and Born charges with their ground state (18 atoms, 24 k-points, further k-points of its own for the field's response, spin-polarised): 3.1 min on 32 vCPUs (AMD EPYC).", "Together these used 10 vCPU-hours."]}}